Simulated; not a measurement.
{"formula": "Mg2ScWO6", "space_group": "P1", "property": "electronic permittivity and Born charges", "method": {"name": "HSE06 perturbation theory, with the ions held, on the structure from r²SCAN+U (U = 3 eV on W), in its magnetic order", "program": "dft", "known_error": "In our tests of HSE06 on 15 magnetic insulators, beside four in which it gave no value or didn't finish, the electronic permittivity was typically 6% from the measured one, and no crystal's mean error was much over 10%, except in two compounds of Eu, whose values were 20 and 51% too high, but no tested crystal had a moment on a 4d or 5d metal."}, "notes": ["The indices and the reflectance, at normal incidence, hold well below the gap and above the vibrations, and the polarisability is by Clausius and Mossotti's relation. A single permittivity is a mean over directions, and the single index and the reflectance follow from the mean electronic permittivity. The principal indices are listed lowest first, and the birefringence is their spread.", "Tensors have x along a and y in the plane of a and b, and a Born tensor is that of the atom at its site's listed position, with a row for each direction of the field. An element's sites are numbered in the structure's order.", "The structure's stability wasn't tested in HSE06.", "The values leave out spin–orbit coupling.", "The remaining notes are on the crystal's structure and ground state.", "The gap in r²SCAN+U may be too narrow, but a U on Mo or W can also open a gap in a crystal that is really a metal.", "The magnetic orders were compared without spin–orbit coupling, which is strong on W, and can change which is lowest.", "r²SCAN+U can choose the wrong magnetic order, or give one to a crystal that really has none.", "A U can give moments to a compound with one d electron that really has none, as it does the metal SrVO₃, and VO₂, whose ions really pair."], "caution": "The crystal's structure or ground state is in some doubt; see the notes after the results.", "values": {"electronic_permittivity": 4.14, "refractive_index": 2.04, "principal_refractive_indices": [2.005, 2.045, 2.057], "birefringence": 0.053, "reflectance_below_the_gap": 0.116, "electronic_polarisability_Å3_per_formula_unit": 13.4, "electronic_permittivity_tensor": [[4.13, 0.02, -0.08], [0.02, 4.19, 0.07], [-0.08, 0.07, 4.11]], "born_charges_e": [{"site": "Mg1", "mean": 2.17, "tensor": [[2.06, 0.29, 0.05], [-0.29, 2.03, -0.02], [0.01, 0.06, 2.42]]}, {"site": "Mg2", "mean": 2.04, "tensor": [[2.27, -0.11, -0.02], [0.11, 2.26, 0.02], [0.06, -0.03, 1.6]]}, {"site": "Sc", "mean": 4.3, "tensor": [[4.31, -0.73, -0.06], [0.81, 4.24, 0.12], [-0.09, 0.14, 4.35]]}, {"site": "W", "mean": 5.91, "tensor": [[6.41, 0.49, 0.43], [-0.63, 5.58, -0.11], [0.46, -0.11, 5.74]]}, {"site": "O1", "mean": -2.44, "tensor": [[-3.32, 0.3, -1.17], [0.41, -1.71, 0.22], [-1.35, 0.16, -2.3]]}, {"site": "O2", "mean": -2.36, "tensor": [[-1.83, 0.29, 0.06], [0.21, -2.97, -1.11], [-0.07, -1.1, -2.29]]}, {"site": "O3", "mean": -2.37, "tensor": [[-1.87, 0.44, 0.25], [0.42, -2.99, -1.09], [0.33, -1.13, -2.26]]}, {"site": "O4", "mean": -2.5, "tensor": [[-3.0, 0.29, -1.13], [0.37, -1.96, 0.47], [-1.01, 0.49, -2.53]]}, {"site": "O5", "mean": -2.39, "tensor": [[-2.49, -0.7, 0.7], [-0.82, -2.35, 0.82], [0.75, 0.96, -2.34]]}, {"site": "O6", "mean": -2.35, "tensor": [[-2.53, -0.57, 0.89], [-0.59, -2.13, 0.67], [0.91, 0.56, -2.39]]}]}, "structure": {"cell": {"a": 5.166, "b": 5.197, "c": 5.532, "alpha": 62.14, "beta": 62.84, "gamma": 60.59}, "sites": [["Mg", "1a", 0, 0, 0], ["Mg", "1a", 0.5027, 0.4853, 0.504], ["Sc", "1a", 0.2915, 0.2808, 0.1383], ["W", "1a", 0.7934, 0.7929, 0.6193], ["O", "1a", 0.056, 0.696, 0.818], ["O", "1a", 0.1793, 0.5836, 0.3327], ["O", "1a", 0.4081, 0.0714, 0.8177], ["O", "1a", 0.5933, 0.8849, 0.3381], ["O", "1a", 0.683, 0.4103, 0.8231], ["O", "1a", 0.8912, 0.1808, 0.3277]], "relaxed_in": "r²SCAN+U (U = 3 eV on W)", "starting_structure": "a calculated one from the Alexandria database"}, "ground_state": {"method": "r²SCAN+U", "program": "dft", "energy_above_hull_meV_per_atom": 57, "magnetic_order": "antiferromagnetic"}, "notes_on_the_results": {"notes": ["The remaining notes are on the crystal's structure and ground state.", "The lowest calculated mixture of competing phases rests on the fitted energy of W, with which that metal's compounds are usually off by 0.1 eV for each of its atoms, and seldom by over 0.3. Alloys and other metal-rich compounds of W are left out in r²SCAN+U, and one of them might lower the mixture."]}, "run_times": {"this_property": ["HSE06 single point (20 atoms, 24 k-points, spin-polarised): 6.3 min on 16 vCPUs (Intel Xeon).", "HSE06 DFPT permittivity and Born charges with their ground state (20 atoms, 24 k-points, further k-points of its own for the field's response, spin-polarised): 8.7 min on 32 vCPUs (Intel Xeon).", "Together these used 6.3 vCPU-hours."]}}